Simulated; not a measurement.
{"formula": "U3MnSb5", "space_group": "P6_3/mcm", "property": "relaxed structure and formation energy", "method": {"name": "r²SCAN", "program": "dft", "known_error": "On compounds of Pa to Cm in our tests, with or without rVV10, it missed over 50 measured formation enthalpies by 0.07 to 0.08 eV per atom and 147 volumes by 2.2% on average. Its competing phases and elements may have used any of our builds. Put on one zero, their energies agreed within 0.13 meV per atom in nine of ten, but about one magnetic run in fifty ended in another state."}, "notes": ["A learned potential took the relaxation's first steps, and DFT finished it. No distortion of lower symmetry was looked for, except any that an order of spins or orbitals brings, so the crystal may be unstable against one.", "The values with spin–orbit coupling rest on a further run, with no atom moved and the spins started along c. All the others leave it out. With Pa to Cm we haven't tested the coupling's effect on the formation energy against measurement, and it can differ much between functionals and between programs.", "The hull is built from a list of measured and predicted phases of these elements, in the same method. Most of those were relaxed by a learned potential and then loosely by DFT, which in a few left the potential's cell as it was.", "In our tests the cohesive energies of 22 transition metals missed by 0.4 eV per atom on average, and a compound carries its elements' errors in proportion.", "In our tests the cohesive energies of Th to Cm missed by up to 1 eV per atom.", "The states at the Fermi level are averaged over about 0.1 eV.", "A label such as Sb1 counts that element's sites, in the structure's order.", "Our list of phases has no other structure of this formula, so none was compared.", "A partly filled 5f shell has several states in r²SCAN, and a calculation can end in one that is up to 0.1 eV per atom above the lowest, with another gap and another ranking of the magnetic orders. In our tests, r²SCAN's volumes for metals with moments on uranium ran from 4% too small to 7% too large.", "The moments on uranium are the spins alone, without the orbital moment, which opposes the spin and is usually as large or larger. The real moments on uranium, and their order, may be quite different, and in many such metals they vanish.", "Uranium has no stable isotope, so this crystal is radioactive.", "DFT can miss strong correlation in the 5f bands of uranium, so the real states at the Fermi level may be quite different.", "r²SCAN can give a metal moments that are too large, or that the real one lacks, and can choose the wrong order."], "values": {"formation_energy_eV_per_atom": -0.592, "energy_above_hull_meV_per_atom": 0, "cohesive_energy_eV_per_atom": 4.19, "band_gap_eV": 0.0, "states_at_fermi_level_per_eV_per_atom": 0.53, "unenhanced_sommerfeld_coefficient_mJ_per_K2_per_mol_of_atoms": 1.24, "density_g_per_cm3": 9.9, "volume_Å3_per_atom": 25.69, "magnetic_order": "ferromagnetic", "kind_of_order_is_decided_in_this_method": true, "net_moment_μB_per_formula_unit": 12.0, "formation_energy_with_spin_orbit_eV_per_atom": -0.587, "band_gap_with_spin_orbit_eV": 0.0, "states_at_fermi_level_with_spin_orbit_per_eV_per_atom": 0.64, "dimensions_of_bonding": 3, "is_polar": false, "nearest_neighbours_Å": {"Mn–Sb": 2.87, "Sb–Sb": 3.08, "U–Sb": 3.17}, "neighbours": {"U": "9 Sb at 3.17 to 3.30 Å and 2 U at 3.75 Å", "Mn": "6 Sb at 2.87 Å and 2 Mn at 3.08 Å", "Sb1": "2 Sb at 3.08 Å and 6 U at 3.28 Å", "Sb2": "2 Mn at 2.87 Å (65° apart) and 5 U (2 at 3.17, 2 at 3.29 and 1 at 3.30 Å)"}, "shortest_distances_of_other_pairs_Å": {"U–Mn": 3.91}, "lowest_mixture_of_other_formulas": [{"formula": "U4Sb5", "space_group": "P6_3/mcm", "share_of_atoms": 0.667, "formation_energy_eV_per_atom": -0.675, "structure_is_by_analogy": true}, {"formula": "MnSb", "space_group": "P6_3/mmc", "share_of_atoms": 0.222, "formation_energy_eV_per_atom": -0.235}, {"formula": "USb2", "space_group": "P4/nmm", "share_of_atoms": 0.111, "formation_energy_eV_per_atom": -0.552, "structure_is_from": "the Materials Project"}], "energy_above_that_mixture_meV_per_atom": -28}, "structure": {"cell": {"a": 9.31, "c": 6.16}, "sites": [["U", "6g", 0.3855, 0, 0.25], ["Mn", "2b", 0, 0, 0], ["Sb", "4d", "1/3", "2/3", 0], ["Sb", "6g", 0.7396, 0, 0.25]], "relaxed_in": "r²SCAN", "before_relaxation": {"source": "a calculated one from the Materials Project", "left_out_as_compressed": true, "compared_with": "the relaxed cell, which is over 3% larger"}}, "notes_on_the_results": {"notes": ["The formation energy is relative to α-U, antiferromagnetic δ-Mn (lower in r²SCAN than its usual form) and rhombohedral Sb.", "The relaxed crystal is itself among the listed phases, one from the Materials Project, and the Materials Project or the COD lists a sample in its space group."]}, "run_times": {"relaxation_and_ground_state": ["r²SCAN single point (18 atoms, 36 k-points, spin-polarised): 38 s on 4 vCPUs (AMD EPYC).", "r²SCAN single point, 10 runs (spin-polarised): from 9 s (18 atoms, 175 k-points, light settings) to 79 s (36 atoms, 100 k-points, light settings) on 16 vCPUs (AMD EPYC), summing to 7.2 min.", "r²SCAN relaxation, 4 runs (18 atoms, spin-polarised): from 3.0 min (216 k-points, 3 steps) to 6.8 min (216 k-points, 4 steps) on 16 vCPUs, summing to 17 min.", "r²SCAN single point, 2 runs (spin-polarised, light settings): 49 s (18 atoms, 175 k-points) and 5.2 min (36 atoms, 126 k-points) on 16 vCPUs (AMD EPYC).", "r²SCAN single point (36 atoms, 126 k-points, spin-polarised, light settings): 16 min on 32 vCPUs (AMD EPYC).", "r²SCAN single point with band energies (18 atoms, 216 k-points, bands at 72 k-points, spin-polarised): 59 s on 16 vCPUs (AMD EPYC).", "r²SCAN single point with density of states (18 atoms, 80 k-points, 640-point k-mesh for the density of states, spin-polarised): 42 s on 16 vCPUs (AMD EPYC).", "r²SCAN+SOC single point with density of states (18 atoms, 80 k-points, 640-point k-mesh for the density of states): 1.9 min on 16 vCPUs (AMD EPYC).", "Together these used 18 vCPU-hours."]}}